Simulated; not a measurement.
{"formula": "La2Mg3Ru2", "space_group": "C2/m", "property": "relaxed structure and formation energy", "method": {"name": "r²SCAN", "program": "dft", "known_error": "On alloys and other crystals with few anions or none in our tests, it missed measured formation enthalpies by 0.05 eV per atom and volumes by 1.5% on average. Its competing phases and elements may have used any of our builds. Put on one zero, their energies agreed within 0.13 meV per atom in nine of ten, but about one magnetic run in fifty ended in another state."}, "notes": ["DFT took every step of the relaxation. No distortion of lower symmetry was looked for, except any that an order of spins or orbitals brings, so the crystal may be unstable against one.", "The hull is built from a list of measured and predicted phases of these elements, in the same method. Most of those were relaxed by a learned potential and then loosely by DFT, which in a few left the potential's cell as it was.", "In our tests the cohesive energies of 22 transition metals missed by 0.4 eV per atom on average, and a compound carries its elements' errors in proportion.", "The states at the Fermi level are averaged over about 0.1 eV.", "A label such as Mg1 counts that element's sites, in the structure's order.", "The formation energy is relative to double hcp La, hcp Mg and hcp Ru.", "Our list of phases has no other structure of this formula, so none was compared."], "caution": "Some of these results are doubtful; see the notes after them.", "structure": {"cell": {"a": 10.429, "b": 4.538, "c": 7.069, "beta": 99.53}, "sites": [["La", "4i", 0.3682, 0, 0.6399], ["Mg", "2a", 0, 0, 0], ["Mg", "4i", 0.3234, 0, 0.1365], ["Ru", "4i", 0.0774, 0, 0.6464]], "relaxed_in": "r²SCAN", "before_relaxation": {"source": "a calculated one from the Alexandria database", "space_group": "C2/m", "cell": {"a": 10.482, "b": 4.511, "c": 7.089, "beta": 99.13}, "sites": [["La", "4i", 0.3692, 0, 0.64], ["Mg", "2a", 0, 0, 0], ["Mg", "4i", 0.3216, 0, 0.1377], ["Ru", "4i", 0.0798, 0, 0.6487]]}}, "values": {"formation_energy_eV_per_atom": -0.152, "energy_above_hull_meV_per_atom": 73, "cohesive_energy_eV_per_atom": 3.81, "band_gap_eV": 0.0, "states_at_fermi_level_per_eV_per_atom": 0.49, "unenhanced_sommerfeld_coefficient_mJ_per_K2_per_mol_of_atoms": 1.16, "density_g_per_cm3": 5.57, "volume_Å3_per_atom": 23.56, "magnetic_order": "none", "dimensions_of_bonding": 3, "is_polar": false, "nearest_neighbours_Å": {"Ru–Ru": 2.4, "Mg–Ru": 2.75, "La–Ru": 3.04}, "neighbours": {"La": "5 Ru (1 at 3.04, 2 at 3.14 and 2 at 3.15 Å), 7 Mg at 3.34 to 3.62 Å and 3 La (1 at 3.64 and 2 at 3.68 Å)", "Mg1": "2 Ru at 2.75 Å (180° apart), 6 Mg (4 at 3.17 and 2 at 3.35 Å) and 4 La at 3.52 Å [distorted cuboctahedron]", "Mg2": "2 Ru at 2.84 Å (106° apart), 5 Mg (2 at 3.17, 2 at 3.20 and 1 at 3.35 Å) and 5 La at 3.34 to 3.62 Å", "Ru": "1 Ru at 2.40 Å, 3 Mg (1 at 2.75 and 2 at 2.84 Å) and 5 La (1 at 3.04, 2 at 3.14 and 2 at 3.15 Å)"}, "lowest_mixture_of_other_formulas": [{"formula": "LaMg2Ru", "space_group": "Pnma", "share_of_atoms": 0.571, "formation_energy_eV_per_atom": -0.213, "structure_is_by_analogy": true}, {"formula": "LaMgRu", "space_group": "Cmce", "share_of_atoms": 0.429, "formation_energy_eV_per_atom": -0.239, "structure_is_from": "OQMD"}], "energy_above_that_mixture_meV_per_atom": 73, "lower_form_from_a_second_start": {"space_group": "C2/m", "cell": {"a": 9.742, "b": 4.711, "c": 7.044, "beta": 99.65}, "sites": [["La", "4i", 0.3593, 0, 0.6321], ["Mg", "2a", 0, 0, 0], ["Mg", "4i", 0.3174, 0, 0.1097], ["Ru", "4i", 0.1242, 0, 0.6842]]}}, "notes_on_the_results": {"notes": ["In a separate calculation of its elastic constants at 0 K, a strain lowered the structure's energy, so it came out mechanically unstable. These values are for it undistorted.", "Started from a learned potential's guess instead, DFT relaxes the crystal into another form, with space group C2/m and 22.77 Å³ per atom, which is 10 meV per atom lower, and which the energy above the hull doesn't count.", "Neighbours in that form: La has 5 Ru (1 at 2.38, 2 at 3.27 and 2 at 3.47 Å), 7 Mg at 3.36 to 3.63 Å and 3 La (2 at 3.50 and 1 at 3.56 Å). Mg1 has 2 Ru at 2.70 Å (180° apart) and 6 Mg (2 at 3.06 and 4 at 3.13 Å). Mg2 has 3 Ru (2 at 2.78 and 1 at 3.26 Å), 5 Mg (2 at 3.00, 1 at 3.06 and 2 at 3.13 Å) and 5 La at 3.36 to 3.63 Å. Ru has 5 La (1 at 2.38, 2 at 3.27 and 2 at 3.47 Å), 4 Mg (1 at 2.70, 2 at 2.78 and 1 at 3.26 Å) and 1 Ru at 3.24 Å.", "The other values and the later notes are of the crystal, and not of that form.", "No lower state came from starting with parallel or opposed spins."]}, "run_times": {"relaxation_and_ground_state": ["The learned potential PET-MAD, first guess at the structure, which DFT may not use (7 atoms): 16 s on 4 vCPUs (AMD EPYC).", "r²SCAN single point, 15 runs (7 atoms): from 9 s (200 k-points, light settings) to 27 s (200 k-points, spin-polarised, light settings) on 4 vCPUs (AMD EPYC), summing to 4.0 min.", "r²SCAN single point, 10 runs: from 8 s to 17 s (both of those: 14 atoms, 120 k-points, spin-polarised, light settings) on 16 vCPUs (AMD EPYC), summing to 2.0 min.", "r²SCAN relaxation, 2 runs (7 atoms, 240 k-points): 13 s (5 steps) and 14 s (7 steps) on 16 vCPUs (AMD EPYC).", "r²SCAN relaxation (7 atoms, 100 k-points, 4 steps): 12 s on 4 vCPUs (AMD EPYC).", "r²SCAN single point with band energies (7 atoms, 288 k-points, bands at 424 k-points): 12 s on 16 vCPUs (AMD EPYC).", "Together these used 60 vCPU-minutes."]}}